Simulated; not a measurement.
{"formula": "Li2CuO2", "space_group": "C2/m", "property": "Bader charges", "method": {"name": "r²SCAN+U (U = 3 eV on Cu), with Bader's analysis of the density", "program": "our DFT code", "known_error": "In our tests on over 100 crystals, our DFT code's and VASP's mean charges of an element differed by 0.01 e in the median, and by about 0.3 e at most, in perchlorates, where our DFT code's match a calculation with all the electrons."}, "notes": ["A Bader charge is not an oxidation state: in a salt it's usually smaller, and in an alloy it also counts how the atoms share the space.", "Our own script averages the atoms' charges, and gives any maximum of the density on a bond between two like atoms of a non-metal or metalloid to those atoms.", "The remaining notes are on the crystal's structure and ground state.", "A real form can lie above another if it is made at high pressure or temperature. DFT can also misrank two forms, as r²SCAN puts rutile above anatase, and hcp Co above bcc.", "A non-collinear magnetic order, of which none was calculated, may be lower.", "In our tests on ten oxides and oxychlorides of divalent Cu, the gap in r²SCAN with a U missed measured ones by 0.4 eV on average, and was from 1.0 too narrow to 0.4 too wide.", "r²SCAN+U can choose the wrong magnetic order, or give one to a crystal that really has none."], "caution": "The crystal's structure or ground state is in some doubt; see the notes after the results.", "values": {"mean_charges_e": {"Li": 0.88, "Cu": 1.05, "O": -1.4}, "mean_basin_volumes_Å3": {"Li": 2.9, "Cu": 10.8, "O": 14.5}}, "structure": {"cell": {"a": 6.26, "b": 2.833, "c": 5.245, "beta": 102.38}, "sites": [["Li", "4i", 0.3275, 0, 0.3579], ["Cu", "2a", 0, 0, 0], ["O", "4i", 0.3902, 0, 0.7448]], "relaxed_in": "r²SCAN+U (U = 3 eV on Cu)", "starting_structure": "a calculated one from the Materials Project"}, "ground_state": {"method": "r²SCAN+U", "program": "our DFT code", "energy_above_hull_meV_per_atom": 27, "magnetic_order": "antiferromagnetic"}, "notes_on_the_results": {"notes": ["The remaining notes are on the crystal's structure and ground state.", "The crystal lies 27 meV per atom above another structure of this formula, a measured one (COD 1006072) in space group Immm.", "In rougher runs, whose k-points may differ, another magnetic order lies only 1.9 meV per Cu above the one that is given, and has a gap in r²SCAN+U that is about 0.3 eV wider."]}, "run_times": {"this_property": ["Our DFT code, r²SCAN+U single point with Bader charges (10 atoms, 486 k-points, spin-polarised): 21 s on 16 vCPUs (AMD EPYC)."]}}